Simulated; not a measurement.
{"formula": "NaInSe2", "space_group": "R-3m", "property": "the gap's shift by zero-point motion and by warming, and its slope", "method": {"name": "the gap with temperature, starting from the crystal as relaxed in r²SCAN", "program": "VASP 6.6.1; our DFT code; the learned potential PET-OMAD; the learned potential PET-MAD", "settings": {"functional": "r2SCAN"}, "run_in": "r²SCAN", "by_quantity": ["band gap: r²SCAN's gap plus its shift to 300 K, by r²SCAN's harmonic phonons, and in part a learned potential's expansion of a structure that it relaxed and DFT didn't", "slope of the gap with temperature, zero-point shift of the gap: r²SCAN's harmonic phonons, and in part a learned potential's expansion of a structure that it relaxed and DFT didn't"], "in_general": "Second-order perturbation theory (Allen, Heine and Cardona, non-adiabatic) shifts the ground state's band edges by PBEsol's or r²SCAN's harmonic phonons, corrected for long polar waves. Thermal expansion comes from a learned potential, which relaxes the crystal itself, and its effect from the ground state's method. Anharmonicity, spin–orbit coupling and excitons are omitted. PBE's zero-point shifts mostly lie within 25% of measured ones (Miglio and others, 2020), and slopes are usually too gentle. A run that names no functional takes r²SCAN where the tool allows that for the crystal, and otherwise PBEsol. In our tests on 15 crystals, r²SCAN's zero-point shifts were 40% over measured ones at the median. PBEsol's shifts are ABINIT's or Quantum ESPRESSO 7.5's, with our own pseudopotentials. r²SCAN's are VASP's, from displaced supercells. Our scripts join the sums and work out α, the expansion, supercells' force constants and, outside ABINIT, the longest waves."}, "structure": {"cell": {"a": 3.997, "c": 20.88}, "sites": [["Na", "3a", 0, 0, 0], ["In", "3b", 0, 0, 0.5], ["Se", "6c", 0, 0, 0.2406]], "relaxed_in": "r²SCAN", "starting_structure": "a measured one from the Crystallography Open Database"}, "values": {"zero-point_shift_of_the_gap_with_r²SCAN's_phonons_in_meV": -115, "shift_of_the_gap_at_300_K_from_the_static_crystal's_with_r²SCAN's_phonons_in_meV": -195, "change_of_the_gap_with_temperature_near_300_K_with_r²SCAN's_phonons_in_meV/K": -0.398, "change_of_the_gap_with_temperature_near_300_K_at_a_fixed_lattice_with_r²SCAN's_phonons_in_meV/K": -0.395, "zero-point_shift_of_the_gap_at_a_fixed_lattice_with_r²SCAN's_phonons_in_meV": -115, "shift_of_the_gap_at_300_K_at_a_fixed_lattice_with_r²SCAN's_phonons_in_meV": -194, "band_gap_at_300_K_with_r²SCAN's_phonons_in_eV": 1.3, "Fröhlich_coupling_α_of_the_more_strongly_coupled_carrier_with_r²SCAN's_phonons": 2.0}, "notes_on_the_results": {"notes": ["The gap with temperature, by the non-adiabatic theory of Allen, Heine and Cardona in VASP, with r²SCAN's electrons and harmonic phonons in the ground state's own cell. Between the ground state's band edges this calculation has a gap of 1.49 eV.", "At a fixed lattice, zero-point motion moves the valence edge (at a point near k = (0, 0.13, 1.04)) by +75 meV and the conduction edge (at the zone-boundary point k = (0, 0.5, 1)) by −40, and so the gap by −115. At 300 K these are +142, −52 and −194 meV.", "For comparison, the long-range field of polar phonons alone would bind a hole by 53 meV (α = 2, with ⟨√m⟩² = 0.91 electron masses), and an electron by 34 meV (α = 1.3, with ⟨√m⟩² = 0.38 electron masses). That is Fröhlich's αħω, with ε∞ = 6.5, ε₀ = 16.1 and a mean polar phonon of 26 meV. The Born charges and ε∞ are by perturbation theory in our DFT code, with r²SCAN.", "The phonons' mean energy is 16 meV. The atoms' root mean square displacements along one axis at 0 and 300 K are, in pm: Na 7.5 and 14.6; Se 4.5 and 10.5; In 4.2 and 10.9.", "The thermal expansion is by the quasi-harmonic approximation to first order, in the learned potential PET-OMAD, on a structure that the potential relaxed and DFT didn't. Put on the ground state's own cell, it changes the volume by +0.70% at 0 K and +2.43% at 300 K, by which temperature it has changed a by +0.65% and c by +1.10%. In r²SCAN that moves the gap by 0 and −1 meV, with a slope of −0.003 meV/K near 300 K. A second learned potential, PET-MAD, gives its own expansion, likewise of a structure that it relaxed, by which the gap in r²SCAN moves by −1 and −2 meV, with a slope of −0.005 meV/K. Such potentials' expansions are typically 10 to 20% off measurement, and they often err on which axis expands more.", "In all, the gap lies −115 meV from the static crystal's at 0 K, and −195 meV at 300 K. Near 300 K it changes by −0.398 meV/K: −0.395 by vibrations and −0.003 by expansion. With r²SCAN's static gap of 1.49 eV, that leaves 1.30 eV at 300 K.", "The phonons were calculated in one supercell, of 108 atoms and with one wave vector for its electrons, and interpolated to a mesh of 20×20×20, with a correction for longer polar waves. Halving that mesh moves the shifts at 0 and 300 K by 28 and 22 meV, and the slope by 0.03 meV/K. The sum's broadening, of 20 meV, makes the polar phonons' part of the slope a tenth or two too steep. The valence edge's shift was taken 0.06 Å⁻¹ from it, at the nearest point that the sums' meshes hold, which makes it less sure."], "on_the_method": {"caveats": ["A second learned potential, PET-MAD, gives its own expansion, likewise of a structure that it relaxed, by which the gap in r²SCAN moves by −1 and −2 meV, with a slope of −0.005 meV/K. Such potentials' expansions are typically 10 to 20% off measurement, and they often err on which axis expands more."]}}, "run_times": {"this_calculation": ["Our DFT code, r²SCAN single point, 8 runs (4 atoms): from 3 s (196 k-points) to 6 s (400 k-points) on 4 vCPUs (Intel Xeon), summing to 33 s.", "Our DFT code, r²SCAN DFPT permittivity and Born charges with their ground state (4 atoms, 196 k-points, 1,728-point k-mesh for the field's response in a reduced basis): 1.9 min on 16 vCPUs (AMD EPYC).", "The learned potential PET-OMAD, relaxation, and quasi-harmonic phonons in supercells (4-atom unit cell): 28 s on 4 vCPUs (AMD EPYC).", "Our DFT code, r²SCAN single point with band energies, 8 runs (4 atoms, 108 k-points): from 3 s to 4 s (both of those: bands at 41 k-points) on 4 vCPUs (Intel Xeon), summing to 28 s.", "The learned potential PET-MAD, relaxation, and quasi-harmonic phonons in supercells (4-atom unit cell): 35 s on 4 vCPUs (AMD EPYC)."]}}